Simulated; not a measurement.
{"formula": "C14H14ClNO2S", "space_group": "P-1", "property": "relaxed structure and formation energy", "method": {"name": "r²SCAN+rVV10", "program": "dft", "known_error": "On molecular and organic crystals with hydrogen in our tests, none with a Hubbard U, it put 14 formation energies 0.1 eV per atom below their measured enthalpies, and made volumes 5% too small, on average. Its competing phases and elements may have used any of our builds. Put on one zero, their energies agreed within 0.13 meV per atom in nine of ten, but about one magnetic run in fifty ended in another state."}, "notes": ["The hull is built from a list of measured and predicted phases of these elements, in the same method. Most of those were relaxed by a learned potential and then loosely by DFT, which in a few left the potential's cell as it was.", "The formation energy leaves out zero-point energy, which matters with so much hydrogen, and in our tests those of compounds rich in N–H bonds lay 0.06 to 0.19 eV per atom below their measured enthalpies.", "The cohesive energy is relative to free atoms, and not to free molecules.", "An organic compound can lie far above the hull and still keep, since its bonds change only over high barriers.", "The groups are judged by their atoms' distances, and leave out bonds to metals.", "A label such as C1 counts that element's sites, in the structure's order.", "The formation energy is relative to graphite, H₂ molecules, O₂ molecules, N₂ molecules, orthorhombic S₈ and Cl₂ molecules.", "Our list of phases has no other structure of this formula, so none was compared.", "In a crystal of molecules, the gap in r²SCAN+rVV10 was typically 35 to 45% narrower than by G₀W₀ in our tests."], "structure": {"cell": {"a": 7.976, "b": 8.023, "c": 10.614, "alpha": 94.77, "beta": 95.67, "gamma": 107.34}, "sites": [["C", "2i", 0.0555, 0.2874, 0.0469], ["C", "2i", 0.0701, 0.4552, 0.2453], ["C", "2i", 0.1114, 0.5688, 0.7784], ["C", "2i", 0.1249, 0.7377, 0.9774], ["C", "2i", 0.1561, 0.3851, 0.1576], ["C", "2i", 0.2132, 0.6657, 0.8915], ["C", "2i", 0.2266, 0.9822, 0.6531], ["C", "2i", 0.2583, 0.0885, 0.3481], ["C", "2i", 0.2738, 0.9251, 0.3074], ["C", "2i", 0.4054, 0.9576, 0.651], ["C", "2i", 0.4072, 0.6954, 0.9275], ["C", "2i", 0.4245, 0.7944, 0.6097], ["C", "2i", 0.4093, 0.2283, 0.3914], ["C", "2i", 0.4402, 0.9026, 0.309], ["H", "2i", 0.1455, 0.5279, 0.3338], ["H", "2i", 0.1418, 0.9329, 0.5621], ["H", "2i", 0.1292, 0.1063, 0.3492], ["H", "2i", 0.1574, 0.9126, 0.7265], ["H", "2i", 0.164, 0.6764, 0.5241], ["H", "2i", 0.1553, 0.8151, 0.2767], ["H", "2i", 0.1991, 0.8153, 0.0647], ["H", "2i", 0.2397, 0.1211, 0.6727], ["H", "2i", 0.2969, 0.4044, 0.1764], ["H", "2i", 0.4004, 0.3556, 0.4268], ["H", "2i", 0.4335, 0.5704, 0.9352], ["H", "2i", 0.4521, 0.777, 0.0191], ["H", "2i", 0.4528, 0.7744, 0.2795], ["H", "2i", 0.4868, 0.76, 0.8572], ["O", "2i", 0.0675, 0.3522, 0.5723], ["O", "2i", 0.3621, 0.446, 0.7045], ["N", "2i", 0.2721, 0.6472, 0.5643], ["S", "2i", 0.2075, 0.4865, 0.6533], ["Cl", "2i", 0.1548, 0.1934, 0.9352]], "relaxed_in": "r²SCAN+rVV10", "before_relaxation": {"source": "a measured one from the Crystallography Open Database", "space_group": "P-1", "cell": {"a": 8.12, "b": 8.183, "c": 10.985, "alpha": 95.81, "beta": 96.92, "gamma": 106.82}, "sites": [["C", "2i", 0.0459, 0.2877, 0.0482], ["C", "2i", 0.0612, 0.4471, 0.2428], ["C", "2i", 0.1176, 0.5795, 0.7802], ["C", "2i", 0.1322, 0.7414, 0.9757], ["C", "2i", 0.1443, 0.3806, 0.1564], ["C", "2i", 0.2184, 0.6738, 0.8914], ["C", "2i", 0.2233, 0.981, 0.6522], ["C", "2i", 0.2738, 0.091, 0.3499], ["C", "2i", 0.2883, 0.929, 0.3124], ["C", "2i", 0.3982, 0.9545, 0.6516], ["C", "2i", 0.4139, 0.7097, 0.9271], ["C", "2i", 0.4159, 0.7918, 0.6137], ["C", "2i", 0.4209, 0.2294, 0.3882], ["C", "2i", 0.4498, 0.9079, 0.3134], ["H", "2i", 0.1257, 0.5105, 0.3172], ["H", "2i", 0.146, 0.9174, 0.5787], ["H", "2i", 0.1643, 0.1057, 0.3489], ["H", "2i", 0.1767, 0.941, 0.7239], ["H", "2i", 0.178, 0.66, 0.526], ["H", "2i", 0.1887, 0.8352, 0.2868], ["H", "2i", 0.1954, 0.8075, 0.0496], ["H", "2i", 0.2352, 0.1015, 0.6546], ["H", "2i", 0.2639, 0.3985, 0.1716], ["H", "2i", 0.4111, 0.3371, 0.4154], ["H", "2i", 0.4401, 0.6025, 0.9258], ["H", "2i", 0.4513, 0.7741, 0.0088], ["H", "2i", 0.458, 0.7984, 0.29], ["H", "2i", 0.4736, 0.7753, 0.8691], ["O", "2i", 0.0669, 0.3617, 0.5812], ["O", "2i", 0.3587, 0.4532, 0.7078], ["N", "2i", 0.2667, 0.6454, 0.5718], ["S", "2i", 0.2071, 0.4939, 0.6579], ["Cl", "2i", 0.1435, 0.2006, 0.9372]]}}, "values": {"formation_energy_eV_per_atom": -0.157, "energy_above_hull_meV_per_atom": 224, "cohesive_energy_eV_per_atom": 4.87, "band_gap_eV": 3.49, "gap_is_direct": false, "least_direct_gap_eV": 3.54, "density_g_per_cm3": 1.53, "volume_Å3_per_atom": 9.71, "magnetic_order": "none", "covalent_groups_of_non_metals_per_formula_unit": {"C14H14ClNO2S": 1}, "dimensions_of_bonding": 0, "is_polar": false, "nearest_neighbours_Å": {"H–N": 1.02, "C–H": 1.08, "C–C": 1.39, "O–S": 1.43, "C–Cl": 1.73}, "neighbours": {"C1": "2 C at 1.39 Å (122° apart) and 1 Cl at 1.73 Å", "C2, C4, C5, C8, C9, C13 and C14": "1 H at 1.08 to 1.09 Å and 2 C at 1.39 to 1.40 Å (C–C–C 118 to 121°)", "C3": "2 C at 1.40 and 1.41 Å (121° apart) and 1 S at 1.77 Å", "C6 and C10": "3 C at 1.39 to 1.50 Å", "C7 and C11": "3 H at 1.09 Å and 1 C at 1.50 Å", "C12": "2 C at 1.39 and 1.40 Å and 1 N at 1.43 Å", "H1, H2, H3, H4, H6, H7, H8, H9, H10, H11, H12, H13 and H14": "1 C at 1.08 to 1.09 Å", "H5": "1 N at 1.02 Å, facing 1 O at 1.96 Å (N–H···O 161°)", "O1 and O2": "1 S at 1.43 to 1.44 Å", "N": "1 H at 1.02 Å, 1 C at 1.43 Å and 1 S at 1.65 Å (C–N–S 120°)", "S": "2 O at 1.43 and 1.44 Å (119° apart), 1 N at 1.65 Å and 1 C at 1.77 Å", "Cl": "1 C at 1.73 Å"}, "lowest_mixture_of_other_formulas": [{"formula": "C", "share_of_atoms": 0.379}, {"formula": "CH4", "space_group": "I-43m", "share_of_atoms": 0.227, "formation_energy_eV_per_atom": -0.258, "structure_is_from": "the Materials Project"}, {"formula": "H2O", "space_group": "R-3", "share_of_atoms": 0.182, "formation_energy_eV_per_atom": -1.067, "structure_is_from": "the Materials Project"}, {"formula": "NH4Cl", "space_group": "P-43m", "share_of_atoms": 0.182, "formation_energy_eV_per_atom": -0.706, "structure_is_from": "the Materials Project"}, {"formula": "S", "share_of_atoms": 0.03}], "energy_above_that_mixture_meV_per_atom": 224}, "measured": ["Measured at 299 K: a = 8.120 Å, b = 8.183 Å, c = 10.985 Å, α = 95.81°, β = 96.92° and γ = 106.82° (Gowda et al., Acta Crystallographica E, 2009; COD 2221295). The relaxed volume is 6.7% smaller. In the measured cell, the relaxed fractional coordinates put every atom but H within 0.13 Å of its measured place, and every H within 0.29 Å. A measured place of H is often rough, above all where it was found with X-rays, which hardly see H and put it too near the atom that it is bonded to."], "notes_on_the_results": {"notes": ["DFT reaches this structure both by itself and after a learned potential has taken the relaxation's first steps. No distortion of lower symmetry was looked for, except any that an order of spins or orbitals brings, so the crystal may be unstable against one.", "Its volume ends 7% smaller than in the measured structure from which it began. The calculation leaves out thermal and zero-point expansion.", "The strongest bonds, judged by their lengths, form separate C₁₄H₁₄O₂NSCl groups, and the shortest contact between those is H–O at 1.96 Å. Between atoms other than H it is O–N at 2.94 Å.", "No moments survive from a start with parallel spins.", "The band gap is indirect, from the zone-boundary point k = (0.5, 0, 0) to the zone-boundary point k = (−0.5, 0.5, 0.5). The least direct gap lies at the zone-boundary point k = (−0.5, 0.5, 0.5). Here k is in the reciprocal axes of the conventional cell."]}, "run_times": {"relaxation_and_ground_state": ["The learned potential PET-MAD, first guess at the structure, which DFT may not use (66 atoms): 58 s on 4 vCPUs (AMD EPYC).", "r²SCAN+rVV10 single point, 2 runs (66 atoms, 18 k-points, spin-polarised): 16 to 22 s each on 16 vCPUs (AMD EPYC).", "r²SCAN+rVV10 relaxation, 4 runs (66 atoms): from 12 s (18 k-points, 2 steps) to 39 s (18 k-points, 15 steps) on 16 vCPUs, summing to 1.9 min.", "r²SCAN+rVV10 single point with band energies, 3 runs (66 atoms, 18 k-points): from 15 s (bands at 30 k-points) to 28 s (bands at 87 k-points) on 16 vCPUs (AMD EPYC), summing to 64 s.", "Together these used 61 vCPU-minutes."]}}